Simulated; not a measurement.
{"formula": "GaAl3O6", "space_group": "R-3", "property": "point defect", "of": {"defect": "Si on Ga's site"}, "method": {"name": "r²SCAN supercell at one k-point, searched from several starting structures in PBEsol, corrected for its size, and set against HSE06's band edges", "program": "VASP 6.6.1, with our DFT code for the band edges and the permittivity, and pydefect 0.10.1 for the correction", "known_error": "Twenty donors' levels were 0.15 eV from measured ones on average, but the seven deeper than 0.1 eV were 0.4 off and the worst 1.4; formation energies were 0.5 eV off for Schottky and Frenkel pairs, nearly all in halides, and a like calculation of neutral oxygen vacancies was 0.8 eV off."}, "notes": ["Charges from +1 to −1 were calculated, in a supercell of 80 atoms whose images lie 9.6 Å apart. There, at one mean-value k-point, away from Γ, VASP relaxed ten defect structures with PBEsol, and then, with r²SCAN, the best at each charge that the defect held. A relaxation stops, often at its first step in the second functional, once it is predicted to gain under 4 meV more in the first or 8 meV in the second, and that gain is counted. One that runs out of steps may have up to 50 meV left. The size correction (after Kumagai and Oba) uses a static permittivity of 10.0 to 12.8 by axis.", "The remaining notes are on the crystal's structure and ground state.", "The gap in r²SCAN is typically 20 to 30% too narrow, by our tests."], "caution": "Some of these results are doubtful; see the notes after them.", "values": {"host_band_gap_eV": 6.88, "stable_charges": null, "transition_levels": [{"charges": "+1/0", "above_valence_band_eV": null, "below_conduction_band_eV": null}, {"charges": "0/-1", "above_valence_band_eV": null, "below_conduction_band_eV": null}], "formation_energy_with_fermi_level_at_valence_band_top_eV": {"+1": -2.78, "0": null, "-1": 10.18}, "formation_energy_with_fermi_level_in_mid_gap_eV": 0.66, "growth_for_these_energies": {"favours_the_defect": "most", "chemical_potentials_from_elements_at_0_K_eV": {"Si": -2.4, "Ga": -0.18}, "in_equilibrium_with": ["the phases into which the crystal would decompose, in its place", "solid Al₂O₃ from the Materials Project", "solid GaO from our own calculations", "solid Al₂SiO₅ from the Materials Project"]}, "unpaired_electrons": {"+1": 0, "0": 1, "-1": 0}}, "structure": {"cell": {"a": 4.816, "c": 26.233}, "sites": [["Ga", "6c", 0, 0, 0.0722], ["Al", "6c", 0, 0, 0.1751], ["Al", "6c", 0, 0, 0.3246], ["Al", "6c", 0, 0, 0.4272], ["O", "18f", 0.0011, 0.3114, 0.1259], ["O", "18f", 0.0115, 0.7051, 0.3746]], "relaxed_in": "r²SCAN", "starting_structure": "an ordered model of a disordered alloy, made by putting other elements into a structure from the Materials Project or the Crystallography Open Database and relaxing it with the learned potential PET-OMat"}, "ground_state": {"method": "r²SCAN", "program": "our DFT code", "energy_above_hull_meV_per_atom": 13, "magnetic_order": "none"}, "notes_on_the_results": {"notes": ["Aligned by the mean electrostatic potential, HSE06's valence-band top lies 0.87 eV below r²SCAN's, and its conduction-band bottom 0.18 eV above r²SCAN's, whose gap is 5.83 eV with the supercell's settings. Unless it is said below, a deep level stays put while those edges move, so its depth changes by that edge's shift.", "The charges' crossing (+1/−1) lies 6.48 eV above the valence-band top.", "At a charge of +1, it has 6 O at 1.77 to 1.88 Å, where Ga had 6 O at 1.91 to 2.06 Å. At a charge of −1, it has 3 O at 1.69 Å, where Ga had 6 O at 1.91 to 2.06 Å, and lies 1.3 Å off the site. At a charge of 0 the defect has the localised electron. 49% of its orbital is on one Ga, with 31% in all on three O nearby. The Ga's 6 bonds to O, of 1.92 to 2.06 Å, lengthen by between 0.11 and 0.20 Å. The Ga moves 0.21 Å relative to those neighbours.", "These energies put the crystal 13 meV per atom above its competing phases of other formulas, which is within the functional's error, so it is taken as level with them, which narrows the chemical potentials' range or fixes them.", "The following capture's numbers are only for information, and aren't settled, since the energy of one of its two charges isn't. At a charge of 0 the defect can capture a hole from the valence-band top, which frees 6.40 eV. The atoms then move, by 2.3 amu^½ Å in mass-weighted distance, and give 1.82 eV to phonons, so the emission peaks at 4.58 eV. Of that relaxation, 0.39 eV is the correction for the cell's size, mostly for the ions' polarisation beyond it. The motion and its forces are only those within the cell. By the forces that set off that motion, the phonons' mean energy is 72 meV, and so the Huang–Rhys factor is 25. That makes the band 0.85 eV wide at half its height in the cold, and 0.91 eV at 300 K. The two states' parabolas cross 2.9 eV up, which is the classical barrier to capture without light. Any error in HSE06's gap passes into these energies.", "At a charge of 0 the electron is loosely trapped. In our tests such ones came out up to 1.1 eV deeper than in HSE06, so that charge's energy and levels aren't settled.", "These numbers aren't settled, and are only for information. The charges that came out stable are +1, 0 and −1. With the Fermi level at the valence-band top, the formation energy came out at 3.62 eV at a charge of 0. A localised carrier's energy is from an orbital of the distorted cell without it, and moves with its band edge from r²SCAN to HSE06. Counted from the valence-band top, the runs put the level (+1/0) at 6.40 eV and the level (0/−1) at 6.56 eV.", "O₂ is taken as no richer than at 1000 K and 1 bar, and all else is at 0 K. With the Fermi level less than 2.78 eV above the valence-band top its energy is below zero, so it would form until it had pushed the Fermi level back.", "Only the nearest neighbours are listed, so longer bonds may be left out. HSE06 often makes so wide a gap too narrow, by a few tenths of an eV or, in the widest, by over 2 eV, so levels may lie further from one edge or both than is given, and one just inside the true gap may be missed. The edges' error also passes into the formation energies of charged states, and of those with a shallow or localised carrier."]}, "run_times": {"this_property": ["Our DFT code, r²SCAN single point (20 atoms, 50 k-points): 4 s on 4 vCPUs (AMD EPYC 9R45).", "Our DFT code, HSE06 single point with band energies (20 atoms, 32 k-points, bands at 1 k-point): 32 s on 16 vCPUs (AMD EPYC).", "Our DFT code, r²SCAN single point with band energies (20 atoms, 108 k-points, bands at 4 k-points): 10 s on 4 vCPUs (AMD EPYC).", "Our DFT code, r²SCAN DFPT Γ-point phonons, permittivity and Born charges with their ground state (20 atoms, 50 k-points, 50-point k-mesh for the density and further k-points of its own for the field's response): 23 s on 16 vCPUs (AMD EPYC).", "pydefect, finite-size charge corrections, 13 runs: 2 to 3 s each on 4 vCPUs, summing to 28 s.", "Its runs, timed or not, include those on the perfect crystal, and any on an element, but not those behind its hull of competing phases."]}}